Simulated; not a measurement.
{"fragment": "AlH(N(CH3)2)", "formula": "AlC2H7N", "face": "η₂-CuAl(001)", "about": "Part of a network of reactions for the thermal atomic layer deposition of CuAl on itself. The slab was cut from the crystal at rev-vdW-DF2's lattice (a = 12.064, b = 4.085, c = 6.914 Å), and is 11.3 Å thick, with its lowest 70% of atoms held and Al and Cu outermost. That cell is monoclinic, with β = 124.9°. In rev-vdW-DF2 it had the lowest surface energy of 43 endings of 6 low-index faces that aren't polar, each in its smallest cell, at chemical potentials midway between those of the film's equilibria with its two neighbouring solids. In rev-vdW-DF2's tests of this slab with Cl, CO and an adatom, a finer k-mesh than the energies' moved an energy of adsorption by up to 0.02 eV (1.6%), a wider cell (where the site was the same) by 0.01 eV (1.1%), and more held layers by 0.05 eV (3.6%), where the percentages are of those energies' mean size. The film is taken to be this form of the crystal, though it may grow in another, or be amorphous.", "method": "Plane-wave PAW DFT. rev-vdW-DF2 made the structures and vibrations, from starts that learned potentials proposed, and r²SCAN+rVV10, optB88-vdW and RPBE are single points on those structures. optB88-vdW is close kin to rev-vdW-DF2, so their agreement shows little, and RPBE has no dispersion, so it binds large fragments too weakly. A star marks what is adsorbed. Each fragment is alone in its cell on a clean face, where a film that grows is crowded and rough. Energies are electronic, with no zero-point energy unless they say so. The slab is Al60Cu55, with its lowest 80 atoms held, in a cell of 1.23 nm² by 27.5 Å, with a dipole correction. Its k-mesh is 2×2 shifted for structures and 3×3 shifted for energies, which are extrapolated from a Gaussian smearing of 0.2 eV. Each energy had a search for lower electronic states. rev-vdW-DF2's also tested for a magnet, and the other methods have spin only where it found one. Free molecules and solids were relaxed in rev-vdW-DF2 too, in cells and meshes of their own, and each method has one cutoff for them and the slab. Atoms count as bonded within 1.22 times the sum of their covalent radii plus 0.1 Å, and hollows of different stacking aren't told apart. Wavenumbers are with the slab held still, so by the reduced mass the stretch of a bond to one of its atoms is too low, by up to about half where that atom is much the lighter.", "search": "The learned potential PET-MAD relaxed 112 starts, which were made by docking it at random sites. It then tried 64 changes to the lowest. Another learned potential relaxed 144 more starts. DFT relaxed 4 of the proposed structures.", "known_errors": ["Against 9 binding energies of H, O and small molecules on Ru, Rh and Ir, derived from measurements, the mean absolute error was 0.33 eV (29% of the mean size) in rev-vdW-DF2, 0.49 (43%) in r²SCAN+rVV10, 0.33 (29%) in optB88-vdW and 0.29 (25%) in RPBE. In rev-vdW-DF2, all of them were too strong. RPBE's error is mostly that of NH₃ and two alkanes, which it binds too weakly or not at all. In rev-vdW-DF2, 7 differences between them of over 0.2 eV (0.61 on average) were 25% off, and 100% had the right sign. So rev-vdW-DF2 missed our pass mark (0.2 eV and 25%, with differences under 50% off and 85% right in sign). Trends between faces are barely tested. No measured case had a halogen, a precursor or a large ligand, or was on Mo or a compound.", "In all 26 whole reactions that were checked against tabulated enthalpies (of metal halides, carbonyls and RuO₄), all four methods put the way from the gaseous precursor to the film too far uphill, by a mean 1.6 to 1.9 eV a molecule (47% to 57% of the mean size). Their spread doesn't show this error, and how it's shared among the steps is unknown.", "A random 75 early fragments were searched again, about three times as hard and from another seed. In rev-vdW-DF2 that found a state over 0.1 eV lower (3% of a mean formation energy) in 6 of them, by at most 0.8 eV. The larger ones among them had had about 50 to 65 starts on PET-MAD, where later ones have 112."], "formation_energy_eV": {"reaction": "Al(solid) + 2 CH4(g) + NH3(g) → AlH(N(CH3)2)* + 2 H2(g)", "rev-vdW-DF2": 0.17, "r²SCAN+rVV10": 0.39, "optB88-vdW": -0.09, "RPBE": 1.43, "range": "1.52 eV, 292% of their mean size (0.48 eV without RPBE)", "signs": "differ"}, "in_rev-vdW-DF2": {"bonded": "Al to 3 Al and 1 Cu; N to 1 Al", "bonds_to_the_slab_Å": {"Al1–Cu(s)": [2.6], "Al1–Al(s)": [2.68, 2.69, 3.13], "N6–Al(s)": [1.98]}, "own_bonds_Å": {"Al1–N6": 1.99, "C2–N6": 1.49, "N6–C7": 1.49, "Al1–H11": 1.61}, "bader_charge_e": 0.08, "bader_charges_e": {"Al1": 1.68, "C2": 0.28, "N6": -1.5, "C7": 0.28}, "work_function_eV": {"clean": 4.09, "with_it": 4.04}, "d_band_centre_of_the_bonded_atoms_when_clean_eV": -3.45, "largest_move_of_a_slab_atom_Å": 0.4, "poses_and_their_eV_above_it_on_the_structures_mesh": [["Al to 3 Al and 1 Cu; N to 1 Al", 0.0], ["Al to 3 Al and 2 Cu; N to 1 Al; H to 1 Al", 0.04], ["Al to 3 Al and 2 Cu; N to 1 Al; H to 1 Al", 0.06], ["Al to 3 Al and 2 Cu; N to 1 Al; H to 1 Al", 0.15]], "structure_Å": "Al1 0.00 0.00 1.79; C2 2.24 1.42 2.80; H3 1.98 0.98 3.78; H4 2.80 2.36 2.98; H5 2.89 0.72 2.26; N6 1.01 1.69 2.02; C7 0.18 2.65 2.81; H8 -0.08 2.21 3.79; H9 -0.75 2.88 2.27; H10 0.73 3.59 2.98; H11 -0.28 -0.48 3.30; Al(s) 1.37 2.31 0.18; Cu(s) -0.93 -1.58 -0.05; Al(s) -2.00 0.73 0.16; Al(s) 1.61 -1.40 0.15"}, "run_times": ["a search for a fragment's poses with the learned potential PET-MAD (126 atoms): 1,519 s on 16 vCPUs (Intel Xeon).", "relaxations with a learned potential, and not DFT (126 atoms): 18 s on one shared H100.", "rev-vdW-DF2 relaxation of a slab, 5 runs (115 to 126 atoms): 85 to 304 s each on 16 vCPUs (AMD EPYC, Intel Xeon).", "rev-vdW-DF2 single point on a slab, with a search for lower electronic states, 4 runs (115 to 126 atoms): 61 to 822 s each on 16 vCPUs (Intel Xeon).", "r²SCAN+rVV10 single point on a slab, with a search for lower electronic states, 2 runs (115 to 126 atoms): 171 to 468 s each on 16 vCPUs (AMD EPYC, Intel Xeon).", "optB88-vdW single point on a slab, with a search for lower electronic states, 2 runs (115 to 126 atoms): 119 to 266 s each on 16 vCPUs (Intel Xeon).", "RPBE single point on a slab, with a search for lower electronic states, 2 runs (115 to 126 atoms): 43 to 49 s each on 16 vCPUs (AMD EPYC).", "rev-vdW-DF2 force constants of an adsorbate by finite differences in the DFT code, 2 runs (126 atoms): 1,432 to 2,643 s each on 16 vCPUs (AMD EPYC, Intel Xeon)."]}